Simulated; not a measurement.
{"formula": "Na4Li2SnO5", "space_group": "I4mm", "property": "Bader charges", "method": {"name": "r²SCAN, with Bader's analysis of the density", "program": "our DFT code", "known_error": "In our tests on over 100 crystals, our DFT code's and VASP's mean charges of an element differed by 0.01 e in the median, and by about 0.3 e at most, in perchlorates, where our DFT code's match a calculation with all the electrons."}, "notes": ["Sites are numbered by element in the order of the structure's list, and are given only where an element's atoms differ by 0.05 e or more.", "A Bader charge is not an oxidation state: in a salt it's usually smaller, and in an alloy it also counts how the atoms share the space.", "Our own script averages the atoms' charges, and gives any maximum of the density on a bond between two like atoms of a non-metal or metalloid to those atoms.", "The values leave out spin–orbit coupling.", "The remaining notes are on the crystal's structure and ground state.", "The gap in r²SCAN is typically 20 to 30% too narrow, by our tests."], "structure": {"cell": {"a": 7.25, "c": 5.231}, "sites": [["Na", "8c", 0.2007, 0.2007, 0], ["Li", "4b", 0, 0.5, 0.1246], ["Sn", "2a", 0, 0, 0.4401], ["O", "2a", 0, 0, 0.8173], ["O", "8d", 0.2818, 0, 0.3496]], "relaxed_in": "r²SCAN", "starting_structure": "a calculated one, made by putting other elements into a structure from the Materials Project or the Crystallography Open Database and relaxing it with the learned potential PET-OMat"}, "values": {"mean_charges_e": {"Na": 0.84, "Li": 0.89, "Sn": 2.33, "O": -1.49}, "charges_of_unlike_sites_e": {"O1": -1.45, "O2": -1.5}, "mean_basin_volumes_Å3": {"Na": 7.9, "Li": 3.2, "Sn": 12.0, "O": 17.5}}, "ground_state": {"method": "r²SCAN", "program": "our DFT code", "energy_above_hull_meV_per_atom": 25, "magnetic_order": "none"}, "run_times": {"this_property": ["Our DFT code, r²SCAN single point with Bader charges (12 atoms, 7×7×7 k-mesh): 28 s on 4 vCPUs (Intel Xeon)."]}}